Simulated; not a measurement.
{"formula": "FeNi7Rh2", "space_group": "P-1", "property": "Bader charges", "method": {"name": "r²SCAN, with Bader's analysis of the density", "program": "our DFT code", "known_error": "In our tests on over 100 crystals, our DFT code's and VASP's mean charges of an element differed by 0.01 e in the median, and by about 0.3 e at most, in perchlorates, where our DFT code's match a calculation with all the electrons."}, "notes": ["Sites are numbered by element in the order of the structure's list, and are given only where an element's atoms differ by 0.05 e or more.", "A Bader charge is not an oxidation state: in a salt it's usually smaller, and in an alloy it also counts how the atoms share the space.", "Our own script averages the atoms' charges, and gives any maximum of the density on a bond between two like atoms of a non-metal or metalloid to those atoms.", "Electrons between the atoms, as in an electride, count as an atom's unless the density has a maximum there.", "The remaining notes are on the crystal's structure and ground state.", "r²SCAN puts the magnetic metals Cr, Fe and Co too low in energy beside many of their compounds, so one that has been made can seem unstable, most of all where that element is among its competing phases.", "r²SCAN can give a metal moments that are too large, or that the real one lacks, and can choose the wrong order."], "caution": "The crystal's structure or ground state is in some doubt; see the notes after the results.", "values": {"mean_charges_e": {"Fe": 0.57, "Ni": 0.02, "Rh": -0.36}, "charges_of_unlike_sites_e": {"Ni1": 0.07, "Ni2": 0.0, "Ni3": -0.01, "Ni4": 0.05}, "mean_basin_volumes_Å3": {"Fe": 10.2, "Ni": 10.8, "Rh": 14.5}}, "structure": {"cell": {"a": 4.38, "b": 4.382, "c": 6.687, "alpha": 102.56, "beta": 108.71, "gamma": 99.9}, "sites": [["Fe", "1a", 0, 0, 0], ["Ni", "1g", 0, 0.5, 0.5], ["Ni", "2i", 0.1982, 0.5958, 0.1979], ["Ni", "2i", 0.3966, 0.6971, 0.8973], ["Ni", "2i", 0.4064, 0.2095, 0.3995], ["Rh", "2i", 0.2064, 0.1028, 0.7044]], "relaxed_in": "r²SCAN", "starting_structure": "a calculated one from the Alexandria database"}, "ground_state": {"method": "r²SCAN", "program": "our DFT code", "energy_above_hull_meV_per_atom": 16, "magnetic_order": "ferromagnetic"}, "notes_on_the_results": {"notes": ["The remaining notes are on the crystal's structure and ground state.", "The ground state leaves out spin–orbit coupling, which is strong on Rh, and can change or remove the moments, and with them the order and any gap."]}, "run_times": {"this_property": ["Our DFT code, r²SCAN single point with Bader charges (10 atoms, 847 k-points, spin-polarised): 98 s on 16 vCPUs (AMD EPYC)."]}}